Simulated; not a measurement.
{"formula": "BaThSb2", "space_group": "R-3m", "property": "effective masses", "method": {"name": "r²SCAN+rVV10 without spin–orbit coupling or phonons, as the bare bands' conductivity masses, averaged over each edge's carriers at 300 K", "program": "The DFT code and BoltzTraP2 26.3.1", "known_error": "We have no test on the bands of thorium, whose masses depend strongly on the functional."}, "notes": ["A carrier's mass is the harmonic mean over directions.", "The distance to the next band is the least at one k-point, among the states within 0.1 eV of the edge.", "Spin–orbit coupling splits a degenerate valence top, and can make the holes' density-of-states mass lighter.", "In reality an actinide's 5f bands are much changed by spin–orbit coupling and by correlation, which are left out, so the figures for any edge that is made of them are only a rough guide.", "Coordinates of k are in the reciprocal axes of the conventional cell.", "The remaining notes are on the crystal's structure and ground state.", "With spin–orbit coupling a gap in r²SCAN+rVV10 is usually too narrow, so it needn't be nearer the real one than the gap without."], "caution": "Some of these results are doubtful; see the notes after them.", "values": {"electron_mass_mₑ": 0.25, "electron_masses_by_direction_mₑ": {"in the ab plane": 0.24, "along c": 0.25}, "electron_density_of_states_mass_mₑ": 0.72, "effective_density_of_conduction_states_at_300_K_per_cm3": 1.5e+19, "conduction_bottom_at": "zone-boundary point k = (0, 0.5, 1)", "distance_to_the_next_conduction_band_eV": 1.61, "hole_mass_mₑ": 0.42, "hole_masses_by_direction_mₑ": {"in the ab plane": 0.35, "along c": 0.65}, "hole_density_of_states_mass_mₑ": 0.7, "effective_density_of_valence_states_at_300_K_per_cm3": 1.5e+19, "valence_top_at": "Γ", "distance_to_the_next_valence_band_eV": 0.0}, "structure": {"cell": {"a": 4.667, "c": 23.845}, "sites": [["Ba", "3a", 0, 0, 0], ["Th", "3b", 0, 0, 0.5], ["Sb", "6c", 0, 0, 0.2393]], "relaxed_in": "r²SCAN+rVV10", "starting_structure": "a calculated one from the Alexandria database"}, "ground_state": {"method": "r²SCAN+rVV10", "program": "dft", "energy_above_hull_meV_per_atom": 0, "magnetic_order": "none"}, "notes_on_the_results": {"notes": ["Spin–orbit coupling, which is left out, takes much of HSE06's gap, so the real masses may be far from these, and even several times lighter.", "Two bands meet at the valence top, to within 5 meV.", "With spin–orbit coupling HSE06 leaves little or no gap, so the real crystal may be a semimetal without these band edges.", "The remaining notes are on the crystal's structure and ground state.", "In r²SCAN+rVV10, a gap as narrow as this crystal's is often half the real one, or less."]}, "run_times": {"this_property": ["r²SCAN+rVV10 single point with band energies, 2 runs (4 atoms, 196 k-points): 5 s (bands at 48 k-points) and 15 s (bands at 196 k-points) on 4 vCPUs (AMD EPYC).", "r²SCAN+rVV10 single point with band energies, 4 runs (4 atoms, 196 k-points): from 6 s (bands at 257 k-points) to 8 s (bands at 320 k-points) on 16 vCPUs, summing to 27 s.", "BoltzTraP2, band interpolation and Boltzmann transport (4 atoms, 4 bands, 711 irreducible k-points): 33 s on 4 vCPUs (Intel Xeon).", "Together these used 11 vCPU-minutes."]}}